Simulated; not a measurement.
{"formula": "YAl2", "space_group": "Fd-3m", "property": "relaxed structure and ground state", "method": {"name": "r²SCAN", "program": "VASP 6.6.1", "in_general": "The crystal is relaxed with density functional theory in VASP, a plane-wave PAW code, using r²SCAN, a meta-GGA functional, with spin. DFT starts from a learned potential's guess (PET-MAD or PET-OMat) where that lies near the starting structure, and from the starting structure too where the guess goes far. A few collinear magnetic orders are tried wherever a moment survives, and the relaxation keeps the starting symmetry unless such an order lowers it. All this is at 0 K, for perfectly ordered crystals, without zero-point energy, spin–orbit coupling, a Hubbard U or long-range dispersion forces. VASP gives the energies, forces and stresses, and our own optimiser moves the atoms and the cell, with the stress corrected for the finite cutoff."}, "structure": {"origin_choice": 2, "cell": {"a": 7.852}, "sites": [["Y", "8a", 0.125, 0.125, 0.125], ["Al", "16d", 0.5, 0.5, 0.5]], "relaxed_in": "r²SCAN", "starting_structure": "a calculated one from the Materials Project", "before_relaxation": {"space_group": "Fd-3m", "origin_choice": 2, "cell": {"a": 7.849}, "sites": [["Y", "8a", 0.125, 0.125, 0.125], ["Al", "16d", 0.5, 0.5, 0.5]]}}, "values": {"volume_Å3_per_atom": 20.17, "density_g_per_cm3": 3.92, "formation_energy_eV_per_atom": -0.58, "cohesive_energy_eV_per_atom": 4.36, "band_gap_eV": 0.0, "magnetic_order": "none"}, "notes_on_the_results": {"notes": ["Relaxed YAl₂: space group Fd-3m, 6 atoms in the primitive cell, 20.17 Å³ per atom, 3.92 g/cm³", "Neighbours: Y has 12 Al at 3.26 Å and 4 Y at 3.40 Å. Al has 6 Al at 2.78 Å and 6 Y at 3.26 Å [icosahedron].", "Formation energy: −0.580 eV per atom, from hcp Y (space group P6_3/mmc, ferromagnetic in r²SCAN, unlike the real metal; the moments lower it by about 40 meV per atom) and fcc Al (space group Fm-3m).", "Cohesive energy: 4.36 eV per atom, from free atoms. The elements' own are Y 4.13, Al 3.60.", "Magnetism: no moments. No lower state came from starting with parallel spins.", "Band gap (r²SCAN): none, so it is a metal. The density of states at the Fermi level, averaged over about 0.1 eV, is 0.58 per eV per atom."]}, "run_times": {"this_calculation": ["VASP, r²SCAN single point, 4 runs (6 atoms): from 28 s (6×6×6 k-mesh, light settings) to 55 s (6×6×6 k-mesh, spin-polarised, light settings) on 4 vCPUs (Intel Xeon), summing to 3.0 min.", "The learned potential PET-OMat, finite-difference Hessian to precondition DFT's relaxation (6 atoms): 10 s on 4 vCPUs (AMD EPYC).", "VASP, r²SCAN relaxation (6 atoms, 6×6×6 k-mesh, 3 steps): 2.0 min on 4 vCPUs (Intel Xeon).", "VASP, r²SCAN single point with band energies (6 atoms, 7×7×7 k-mesh, bands at 45 k-points): 1.7 min on 4 vCPUs (Intel Xeon).", "Together these used 28 vCPU-minutes."]}}